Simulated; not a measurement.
{"formula": "TaV2", "space_group": "Fd-3m", "property": "the elastic constants, and the bulk, shear and Young's moduli", "method": {"name": "small strains, starting from the crystal as relaxed in OFR2", "program": "VASP 6.6.1", "run_in": "OFR2", "as_run": ["VASP strained the relaxed crystal, in OFR2."], "in_general": "The cell is strained slightly along each independent direction, its atoms are relaxed, and the elastic constants are read from the stresses, in the ground state's own method and magnetic order. The moduli are Hill's means for a dense polycrystal at 0 K. They say how a perfect crystal gives at first, and nothing of when it yields or breaks. Our DFT code, VASP or ABINIT gives the forces and stresses, and our own scripts fit the constants to them. Outside our DFT code they also relax the atoms, and they correct VASP's stress for its cutoff."}, "notes": ["VASP strained the relaxed crystal, in OFR2."], "values": {"bulk_modulus_in_GPa": 212, "shear_modulus_in_GPa": 34, "Young's_modulus_in_GPa": 97}, "structure": {"origin_choice": 2, "cell": {"a": 7.07}, "sites": [["Ta", "8a", 0.125, 0.125, 0.125], ["V", "16d", 0.5, 0.5, 0.5]], "relaxed_in": "OFR2", "starting_structure": "a measured one from the Crystallography Open Database"}, "notes_on_the_results": {"notes": ["Elastic constants in GPa (atoms relaxed under strains of about 2%): C₁₁ = 268, C₁₂ = 184, C₄₄ = 29.4.", "A polycrystal, by Hill's mean: bulk modulus 212 GPa, shear modulus 34.0 GPa, Young's modulus 96.7 GPa, Poisson's ratio 0.42."]}, "run_times": {"this_calculation": ["The learned potential PET-OMat, finite-difference Hessian to precondition DFT's relaxation, 2 runs (6 atoms): 8 s each on 4 vCPUs (Intel Xeon).", "VASP, OFR2 relaxation in a fixed cell for the elastic constants, 2 runs (6 atoms, 14×14×14 k-mesh, 2 steps): 9.7 to 12 min each on 32 vCPUs (AMD EPYC).", "Together these used 12 vCPU-hours."]}}